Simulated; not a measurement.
{"material": "amorphous Si₅₇Mg₄₃ oxynitride with 33% N", "family": "silicate, aluminate and oxynitride glasses", "design": {"Al": 0, "Mg": 43, "Sr": 0, "La": 0, "Y": 0, "Sc": 0, "Ta": 0, "Ti": 0, "nitrogen": 33}, "nominal_atomic_percent": {"Si": 24.28, "Mg": 18.32, "O": 38.46, "N": 18.94}, "method": "A learned potential (a NEP fitted to r²SCAN) cooled 16 melts of about 401 atoms from 4041 K at 7 K/ps in LAMMPS. Anions were kept from pairing in the melts, and any percentage of N in the name is of the anions. The densities and neighbours are the potential's, at 300 K, over the 16 that stayed amorphous. The mean coordination counts the anions around a cation, which lie within 2.7 Å of Mg and 2.1 Å of Si, or 0.1 Å more for nitrogen. The neighbours are counted in the same way. The rest are means over small cells, which the potential quenched faster. r²SCAN in the DFT code relaxed the atoms without spin, in a cell whose volume the potential had set, and HSE06 was run on the result. A gap lies between a cell's highest filled and lowest empty levels at Γ, so tail and defect states count. The formation energy is from the elements' crystals and O₂ and N₂ molecules, with no correction. The quench is many orders of magnitude faster than any real melt's, and the glass has no hydrogen or pores, so a deposited film may be denser or lighter. This composition may crystallise, unmix or lose nitrogen when it is really melted.", "check_against_measurements": {"summary": "This method's density was compared with 56 measurements on bulk silicate, aluminate and oxynitride glasses, of which 23 were new after the potential's last refit. It was 4% low on average and 11% low at worst, in the only glass with Ta, and a change between two glasses was off by 3.7% (root mean square). Only one glass had Ti, and every one with nitrogen also had Mg, Sr, Sc, Y or La. The number density is the same quantity over the known mean mass, so it has the same errors. No deposited film was compared, and nor was any gap, formation energy or coordination number.", "properties": {"density": {"bar": "met", "least_change_taken_as_resolved": "8%"}, "number density": {"bar": "met", "least_change_taken_as_resolved": "8%"}}}, "density_g_per_cm3": {"mean": 2.761, "standard_error": 0.006}, "atoms_per_nm3": {"mean": 82.823, "standard_error": 0.191}, "mean_coordination": {"mean": 4.337, "standard_error": 0.008}, "formation_energy_ev_per_atom": {"mean": -2.261, "standard_error": 0.014}, "r2scan_gap_ev": {"mean": 3.256, "standard_error": 0.122}, "hse06_gap_ev": {"mean": 4.146, "standard_error": 0.124}, "each_glass_density_g_per_cm3": [2.745, 2.794, 2.819, 2.768, 2.723, 2.75, 2.748, 2.751, 2.754, 2.753, 2.791, 2.793, 2.756, 2.734, 2.758, 2.743], "neighbours": {"Mg": {"O": {"number": 3.549, "distance_angstrom": 2.097}, "N": {"number": 1.23, "distance_angstrom": 2.216}}, "Si": {"O": {"number": 2.182, "distance_angstrom": 1.654}, "N": {"number": 1.821, "distance_angstrom": 1.724}}}, "small_cells": {"asked": 6, "relaxed": 6, "with_hse06": 6, "whose_relaxation_ended_early": 0, "with_crystalline_order": 0}, "run_times": ["a learned potential's quench at 7 K/ps in LAMMPS, 4 melts to a run, 4 runs (399 to 402 atoms): 4,493 to 4,900 s each on 4 vCPUs (AMD EPYC).", "a learned potential's quench of 6 small cells in LAMMPS (82 atoms): 234 s on 4 vCPUs (AMD EPYC).", "r²SCAN relaxation, 6 runs (78 to 82 atoms): 14 to 58 s each on 16 vCPUs (AMD EPYC).", "r²SCAN single point, 6 runs (78 to 82 atoms): 9 to 12 s each on 16 vCPUs (AMD EPYC).", "HSE06 single point, 6 runs (78 to 82 atoms): 18 to 26 s each on 16 vCPUs (AMD EPYC)."]}